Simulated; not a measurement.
{"formula": "LiPb2BiTe4", "space_group": "P2/m", "property": "refractive index and optical absorption", "method": {"name": "r²SCAN+rVV10 by independent particles, moved to HSE06's gap, without excitons, local fields, phonons or spin–orbit coupling", "program": "dft", "known_error": "In our test on PbTe, whose gap spin–orbit coupling nearly closes, this method falsely made it a solar cell of 28% efficiency."}, "notes": ["If p, d or f levels of Pb, Bi and Te form a band edge, spin–orbit coupling mixes them, which can shrink the spread between polarisations.", "The remaining notes are on the crystal's structure and ground state.", "Without spin–orbit coupling, the gap in r²SCAN+rVV10 of a compound of Pb, Bi or Po can be far wider than the real one, as it is in PbTe and Bi₂Te₃.", "With spin–orbit coupling a gap in r²SCAN+rVV10 is usually too narrow, so it needn't be nearer the real one than the gap without."], "caution": "Some of these results are doubtful; see the notes after them.", "values": {"refractive_index_at_long_wavelengths": 5.09, "electronic_permittivity": 25.9, "refractive_index_at_589_nm": 4.4, "refractive_index_at_589_nm_by_polarisation": {"at 52° from c": 4.58, "along b": 4.72, "at 33° from a": 3.86}, "birefringence_at_long_wavelengths": 0.302, "birefringence_at_589_nm": 0.859, "abbe_number": null, "onset_of_direct_absorption_at_1_per_μm_eV": 0.82, "onset_above_band_gap_eV": 0.42, "onset_of_direct_absorption_at_10_per_μm_eV": 1.2, "direct_absorption_at_589_nm_per_μm": 100, "efficiency_of_an_ideal_solar_cell_0.5_μm_thick_by_direct_absorption_percent": 7.6}, "structure": {"cell": {"a": 7.711, "b": 4.489, "c": 7.744, "beta": 108.99}, "sites": [["Li", "1a", 0, 0, 0], ["Pb", "1f", 0, 0.5, 0.5], ["Pb", "1g", 0.5, 0, 0.5], ["Bi", "1e", 0.5, 0.5, 0], ["Te", "2m", 0.246, 0, 0.7652], ["Te", "2n", 0.2401, 0.5, 0.2353]], "relaxed_in": "r²SCAN+rVV10", "starting_structure": "a calculated one from the Alexandria database"}, "ground_state": {"method": "r²SCAN+rVV10", "program": "dft", "energy_above_hull_meV_per_atom": 32, "magnetic_order": "none"}, "notes_on_the_results": {"notes": ["Spin–orbit coupling takes much of HSE06's gap, so this spectrum, which lacks it, may be far from the real one.", "Every transition is moved up by 0.11 eV, which makes the least direct gap 0.67 eV, as in HSE06. The band gap in HSE06 is 0.40 eV, and without phonons nothing is absorbed between the two.", "The transition across r²SCAN+rVV10's least direct gap, at Γ, is allowed: its Kane energy 2|p|²/m is 1.22 eV, as a mean over polarisations. Another strong transition lies only 0.09 eV higher, and isn't counted.", "Some polarisation reaches 1 per μm at 0.80 eV, and at 0.96 eV all of them do, a spread of 0.16 eV. The first polarisation lies along b and the last at 26° from a, 90° apart.", "Up to 8 eV, the mean ε₂, smoothed by 0.1 eV, has peaks of 50 at 1.9 eV and 5.0 at 6.8 eV.", "Light of 589 nm lies above the direct gap, so the index there is the real part of a complex one, which we haven't tested and which can change fast with the wavelength. The mean index doesn't rise from 656 nm to 486, where it is 5.78 and 2.66, so it has no Abbe number.", "Sunlight (AM1.5G) offers 67.0 mA/cm² above the band gap of 0.40 eV, of which a film 500 nm thick on a mirror, with no reflection at its front, absorbs 54.5 by direct transitions. With only the radiative loss of a perfect absorber with that gap, a film's efficiency would be 7.6%.", "Spin–orbit coupling, which is left out, leaves little or no band gap, and may move the onsets too. A solar cell's efficiency could be far from this one.", "The onsets share the error of HSE06's gap. In our tests on 27 semiconductors to which it gave under 1 eV, HSE06 missed the measured gap by 0.2 eV on average.", "The remaining notes are on the crystal's structure and ground state.", "Spin–orbit coupling takes the ground state's density of states at the Fermi level from 0.00 to 0.05 per eV per atom."]}, "run_times": {"this_property": ["HSE06 single point with band energies, 2 runs (8 atoms, 54 k-points): 29 s (bands at 5 k-points) and 36 s (bands at 11 k-points) on 16 vCPUs (Intel Xeon).", "r²SCAN+rVV10 single point with independent-particle optics (8 atoms, 120 k-points, 60-point k-mesh for the optics, 100 bands, k·p interpolation between the k-points): 85 s on 4 vCPUs (Intel Xeon).", "r²SCAN+rVV10 single point with independent-particle optics (8 atoms, 120 k-points, 1 k-point for the optics, 14 empty bands): 40 s on 4 vCPUs (Intel Xeon).", "Together these used 26 vCPU-minutes."]}}